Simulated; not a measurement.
{"step": "Cu(CF3C(O)CC(CF3)O)* → Cu* + CF3C(O)CC(CF3)O*", "face": "η₂-CuAl(001)", "about": "Part of a network of reactions for the thermal atomic layer deposition of CuAl on itself. The slab was cut from the crystal at rev-vdW-DF2's lattice (a = 12.064, b = 4.085, c = 6.914 Å), and is 11.3 Å thick, with its lowest 70% of atoms held and Al and Cu outermost. That cell is monoclinic, with β = 124.9°. In rev-vdW-DF2 it had the lowest surface energy of 43 endings of 6 low-index faces that aren't polar, each in its smallest cell, at chemical potentials midway between those of the film's equilibria with its two neighbouring solids. In rev-vdW-DF2's tests of this slab with Cl, CO and an adatom, a finer k-mesh than the energies' moved an energy of adsorption by up to 0.02 eV (1.6%), a wider cell (where the site was the same) by 0.01 eV (1.1%), and more held layers by 0.05 eV (3.6%), where the percentages are of those energies' mean size. The film is taken to be this form of the crystal, though it may grow in another, or be amorphous.", "method": "Plane-wave PAW DFT in our DFT code. rev-vdW-DF2 made the structures and vibrations, from starts that learned potentials proposed, and r²SCAN+rVV10, optB88-vdW and RPBE are single points on those structures. optB88-vdW is close kin to rev-vdW-DF2, so their agreement shows little, and RPBE has no dispersion, so it binds large fragments too weakly. A star marks what is adsorbed. Each fragment is alone in its cell on a clean face, where a film that grows is crowded and rough. Energies are electronic, with no zero-point energy unless they say so. The slab is Al72Cu66, with its lowest 96 atoms held, in a cell of 1.48 nm² by 30 Å, with a dipole correction. Its k-mesh is 2×2 shifted for structures and 3×3 shifted for energies, which are extrapolated from a Gaussian smearing of 0.2 eV. Each energy had a search for lower electronic states. rev-vdW-DF2's also tested for a magnet, and the other methods have spin only where it found one. Wavenumbers are with the slab held still, so by the reduced mass the stretch of a bond to one of its atoms is too low, by up to about half where that atom is much the lighter. Reactants and products are each at their lowest found, and apart, from runs that aren't among those timed here. Atoms count as bonded within 1.22 times the sum of their covalent radii plus 0.1 Å, and hollows of different stacking aren't told apart.", "search": "The learned potential PET-MAD began 32 scans, and refined the lowest, which it also tried at 24 other places. Another learned potential climbed from 32 copies of the lowest tops. DFT tried 3 of the lowest paths, and a lower one may exist. Moves between sites and conformers are taken to be faster than the step. One calculator jumped between all these structures, which is the likely cause of any warning on its trajectory's energy.", "known_errors": ["Against 15 barriers of small molecules on Ru, Rh, Ir and NiAl, derived from measurements (three are those of functionals that match molecular beams, one of them RPBE), the mean absolute error was 0.41 eV (46% of the mean size) in rev-vdW-DF2, 0.50 (55%) in r²SCAN+rVV10, 0.35 (39%) in optB88-vdW and 0.16 (18%) in RPBE. On average rev-vdW-DF2 put the 7 from the gas 0.56 eV (77%) too low, the 5 splittings on the surface 0.29 eV (31%) too low and the 3 recombinations 0.28 eV (22%) too high. In rev-vdW-DF2, 29 differences between them of over 0.2 eV (0.87 on average) were 58% off, and 86% had the right sign. So rev-vdW-DF2 missed our pass mark (0.2 eV and 25%, with differences under 50% off and 85% right in sign). RPBE met it. Trends between faces are barely tested. No measured case had a halogen, a precursor or a large ligand, or was on Mo or a silicide.", "In all 26 whole reactions that were checked against tabulated enthalpies (of metal halides, carbonyls and RuO₄), all four methods put the way from the gaseous precursor to the film too far uphill, by a mean 1.6 to 1.9 eV a molecule (47% to 57% of the mean size). Their spread doesn't show this error, and how it's shared among the steps is unknown.", "A random 162 steps were searched again on PET-MAD alone, about three times as hard and from another seed. In rev-vdW-DF2 its top was over 0.1 eV lower (about 14% of a typical barrier) in 24, and that much higher in 11. Only 10 of the lower ones were converged saddles that lead to the products, and those were at most 0.5 eV lower.", "As a test of the program alone, VASP made r²SCAN+rVV10 single points on the same structures for 1099 steps of smaller fragments without spin. Its barriers differed from our DFT code's by a mean 0.004 eV (0.6% of their mean size), and by at most 0.03."], "outcome": "The top is a saddle that was converged on DFT's forces, with a negative curvature along its mode. DFT relaxations from its two sides gave the structures before and after it. Those could stop at 0.05 eV/Å, so either may be a shelf and no true minimum.", "top_above_the_reactants_eV": {"rev-vdW-DF2": 0.2, "r²SCAN+rVV10": 0.23, "optB88-vdW": 0.22, "RPBE": 0.19, "range": "0.04 eV, 19% of their mean size (0.03 eV without RPBE)"}, "reaction_energy_eV": {"rev-vdW-DF2": -0.21, "r²SCAN+rVV10": -0.07, "optB88-vdW": -0.24, "RPBE": -0.29, "range": "0.22 eV, 109% of their mean size (0.17 eV without RPBE)", "signs": "agree"}, "rates": {"about": "By transition-state theory, at kT/h over the highest in free energy of the top and the two sides, with no tunnelling, diffusion or count of equivalent paths. Where two fragments meet, a constant is per site, and is to be multiplied by both coverages. The adsorbate's atoms vibrate harmonically on a rigid slab, with imaginary modes and those under 50 cm⁻¹ raised to that, which understates the entropy of what is loosely bound.", "°C": [200, 300, 400], "forward": {"rev-vdW-DF2_zero_point_change_to_the_top_eV": -0.01, "rev-vdW-DF2_prefactor_over_the_top_at_300_°C_per_s": "2.1e+12", "log10_rate_constant_per_s": {"rev-vdW-DF2": [10.3, 10.6, 10.9], "r²SCAN+rVV10": [10.0, 10.4, 10.7], "optB88-vdW": [10.1, 10.5, 10.8], "RPBE": [10.5, 10.8, 11.0], "range": [0.5, 0.4, 0.3], "range_without_RPBE": [0.3, 0.2, 0.2]}}, "backward": {"rev-vdW-DF2_zero_point_change_to_the_top_eV": -0.02, "rev-vdW-DF2_prefactor_over_the_top_at_300_°C_per_s": "2.6e+12", "log10_rate_constant_per_s": {"rev-vdW-DF2": [8.2, 9.0, 9.5], "r²SCAN+rVV10": [9.4, 9.9, 10.3], "optB88-vdW": [7.7, 8.6, 9.2], "RPBE": [7.6, 8.4, 9.0], "range": [1.8, 1.5, 1.3], "range_without_RPBE": [1.7, 1.3, 1.1]}}}, "in_rev-vdW-DF2": {"apart": {"Cu(CF3C(O)CC(CF3)O)*": "Cu to 3 Al and 2 Cu; O to 1 Al (×2); C to 1 Al", "Cu*": "Cu to 3 Al and 2 Cu", "CF3C(O)CC(CF3)O*": "O to 1 Al (×2); C to 1 Al"}, "along_the_path": {"before": {"eV_against_the_top_on_the_structures_mesh": -0.03, "parting_Cu1–C4_Å": 2.19, "bonded": "Cu to 3 Al and 2 Cu; O to 1 Al (×2); C to 1 Al"}, "top": {"eV_against_the_top_on_the_structures_mesh": 0.0, "parting_Cu1–C4_Å": 2.61, "bonded": "Cu to 3 Al and 2 Cu; O to 1 Al (×2); C to 1 Al"}, "after": {"eV_against_the_top_on_the_structures_mesh": -0.09, "parting_Cu1–C4_Å": 3.54, "bonded": "Cu to 3 Al and 2 Cu; O to 1 Al (×2); C to 1 Al and 1 Cu"}}, "at_the_top": {"bonds_to_the_slab_Å": {"Cu1–Al(s)": [2.46, 2.48, 2.54], "Cu1–Cu(s)": [2.52, 2.56], "O2–Al(s)": [1.81], "C4–Al(s)": [2.12], "O6–Al(s)": [1.89]}, "own_bonds_Å": {"O2–C3": 1.3, "C3–C4": 1.38, "C4–C5": 1.42, "C5–O6": 1.29, "C5–C7": 1.54, "C7–F8": 1.36, "C7–F9": 1.35, "C7–F10": 1.35, "C3–C11": 1.54, "C11–F12": 1.35, "C11–F13": 1.37, "C11–F14": 1.35}, "bader_charge_e": -2.41, "bader_charges_e": {"Cu1": -0.52, "O2": -1.35, "C3": 0.74, "C4": -0.53, "C5": 0.78, "O6": -1.28, "C7": 1.76, "F8": -0.62, "F9": -0.62, "F10": -0.63, "C11": 1.73, "F12": -0.62, "F13": -0.64, "F14": -0.63}, "work_function_eV": {"clean": 4.1, "with_it": 4.77}, "d_band_centre_of_the_bonded_atoms_when_clean_eV": -3.66, "largest_move_of_a_slab_atom_Å": 0.38, "wavenumbers_cm-1": "18i 29 38 49 63 68 83 101 125 134 140 144 169 206 250 267 302 307 352 418 469 487 490 500 541 585 633 674 683 705 744 835 1014 1051 1083 1125 1139 1152 1224 1259 1383 1500", "structure_Å": "Cu1 0.00 0.00 1.13; O2 2.34 -2.93 1.85; C3 1.16 -3.08 2.38; C4 -0.02 -2.47 1.98; C5 -1.28 -2.51 2.62; O6 -2.41 -2.75 2.07; C7 -1.44 -1.96 4.05; F8 -2.00 -0.71 3.99; F9 -2.26 -2.73 4.78; F10 -0.27 -1.84 4.70; C11 1.17 -4.24 3.38; F12 1.99 -3.99 4.42; F13 1.63 -5.37 2.76; F14 -0.05 -4.55 3.88; Cu(s) -0.08 0.12 -1.38; Al(s) -0.14 -2.14 -0.11; Al(s) -1.39 1.81 0.02; Cu(s) -2.15 -0.56 -0.15; Al(s) 2.11 0.88 0.22; Al(s) 3.26 -2.96 0.29; Al(s) -2.78 -2.96 0.22"}}, "notes": ["Whatever has over nine atoms other than H is in a wider cell than the rest. Each energy is taken against its own cell's clean slab."], "run_times": ["a search for a fragment's poses with the learned potential PET-MAD (152 atoms): 1,819 s on 16 vCPUs (AMD EPYC).", "a search for a step's saddles with the learned potential PET-MAD (152 atoms): 1,548 s on 16 vCPUs (Intel Xeon).", "rev-vdW-DF2 search for a saddle and its ends in our DFT code, with the learned potential PET-MAD choosing the steps, 2 runs (152 atoms): 1,332 to 1,694 s each on 16 vCPUs (AMD EPYC, Intel Xeon).", "rev-vdW-DF2 relaxation of a slab in our DFT code (138 atoms): 83 s on 16 vCPUs (AMD EPYC).", "rev-vdW-DF2 single point on a slab in our DFT code, with a search for lower electronic states, 3 runs (138 to 152 atoms): 58 to 1,008 s each on 16 vCPUs (AMD EPYC, Intel Xeon).", "r²SCAN+rVV10 single point on a slab in our DFT code, with a search for lower electronic states, 2 runs (138 to 152 atoms): 311 to 420 s each on 16 vCPUs (AMD EPYC).", "optB88-vdW single point on a slab in our DFT code, with a search for lower electronic states, 2 runs (138 to 152 atoms): 154 to 238 s each on 16 vCPUs (AMD EPYC, Intel Xeon).", "RPBE single point on a slab in our DFT code, with a search for lower electronic states, 2 runs (138 to 152 atoms): 86 to 166 s each on 16 vCPUs (AMD EPYC, Intel Xeon).", "searches for saddles and their ends with a learned potential, and not DFT (152 atoms): 22 s on one shared H100.", "rev-vdW-DF2 force constants of an adsorbate by finite differences in our DFT code, 3 runs (152 atoms): 774 to 2,941 s each on 16 vCPUs (AMD EPYC, Intel Xeon)."]}